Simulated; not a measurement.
{"formula": "Rb4LaAc3S8", "space_group": "R-3m", "property": "band gap", "method": {"name": "HSE06, without phonons or spin–orbit coupling, but for the values that name the coupling", "program": "dft", "known_error": "In our tests on 150 semiconductors to which it gave 1 to 4 eV, HSE06 missed the measured gap by 0.3 eV on average, and was up to about 1 eV too narrow in ionic ones."}, "notes": ["Whether the gap is direct is left open, since the calculated cell is nearly 4 copies of a smaller one, whose bands it folds together.", "The change that spin–orbit coupling makes to the gap is from HSE06 made self-consistent with it.", "In our tests on 16 gaps under 4 eV, HSE06 with the coupling was 0.2 eV narrower than measured on average, and it can be 1 eV narrower in an ionic crystal."], "values": {"band_gap_eV": 3.65, "gap_type": null, "least_direct_gap_eV": null, "band_gap_with_spin_orbit_eV": 3.56}, "structure": {"cell": {"a": 8.803, "c": 22.858}, "sites": [["Rb", "3a", 0, 0, 0], ["Rb", "9e", 0.5, 0, 0], ["La", "3b", 0, 0, 0.5], ["Ac", "9d", 0.5, 0, 0.5], ["S", "6c", 0, 0, 0.236], ["S", "18h", 0.1634, 0.8366, 0.5681]], "relaxed_in": "r²SCAN+rVV10", "starting_structure": "a calculated one from the Alexandria database"}, "ground_state": {"method": "r²SCAN+rVV10", "program": "dft", "energy_above_hull_meV_per_atom": 3, "band_gap_eV": 3.07, "band_gap_with_spin_orbit_eV": 3.0, "magnetic_order": "none"}, "run_times": {"this_property": ["HSE06 single point with band energies (16 atoms, 16 k-points, bands at 3 k-points): 72 s on 32 vCPUs (Intel Xeon).", "HSE06 single point (16 atoms, 2×2×2 k-mesh): 13 s on 16 vCPUs (Intel Xeon).", "HSE06+SOC single point (16 atoms, 2×2×2 k-mesh): 5.4 min on 32 vCPUs (Intel Xeon).", "Together these used 3.6 vCPU-hours."]}}